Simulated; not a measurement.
{"formula": "Mg(OH)2", "space_group": "P-3m1", "property": "the optical frequencies, with the atoms that move in each", "method": {"name": "lattice dynamics at Γ, starting from the crystal as relaxed in vdW-DF-cx", "program": "VASP 6.6.1", "run_in": "vdW-DF-cx", "as_run": ["VASP calculated the vibrations at Γ from displacements in vdW-DF-cx, for the relaxed crystal."], "in_general": "The harmonic frequencies at the zone centre of the primitive cell are calculated in the ground state's own method and magnetic order, for a metal or an insulator. They leave out the longitudinal shift, anharmonicity and the rest of the zone, so they can't show that a crystal is stable. Against 15 or more crystals' measurements, r²SCAN's and HSE06's highest frequency was typically 2 or 3% off, more if soft. Our DFT code gives the force constants, or VASP the forces on displaced atoms, from which our own scripts take them. The scripts impose the crystal's symmetry and the acoustic sum rule, and find the modes."}, "notes": ["VASP calculated the vibrations at Γ from displacements in vdW-DF-cx, for the relaxed crystal."], "structure": {"cell": {"a": 3.164, "c": 4.638}, "sites": [["Mg", "1a", 0, 0, 0], ["O", "2d", "1/3", "2/3", 0.2249], ["H", "2d", "1/3", "2/3", 0.4346]], "relaxed_in": "vdW-DF-cx", "starting_structure": "a measured one from the Crystallography Open Database"}, "values": {"lowest_optical_vibration_at_Γ_in_cm⁻¹": 278, "highest_vibration_at_Γ_without_the_longitudinal_shift_in_cm⁻¹": 3655}, "notes_on_the_results": {"notes": ["Optical vibrations at Γ in cm⁻¹, each with the element that has the largest share of its kinetic energy: 278 (×2, 99% O), 362 (×2, 58% Mg), 390 (×2, 92% H), 446 (94% O), 471 (58% Mg), 837 (×2, 99% H), 3602 (94% H), 3655 (94% H). In a polar crystal these are the transverse frequencies.", "Each element's frequency in cm⁻¹, if one of its atoms moved in every primitive cell, all in step, with the other atoms held, as a root mean square over sites and directions: Mg 308, O 590 and H 2102. That leaves out the forces between an atom and its own copies, the nearest 3.2 Å away, so an atom that moved alone could be far faster. The root mean square of all the frequencies at Γ, with the three acoustic ones as zero, is 1388 cm⁻¹."]}, "run_times": {"this_calculation": ["VASP, vdW-DF-cx forces in one displaced cell for Γ phonons, 5 runs (5 atoms, 245 k-points): 21 to 37 s each on 16 vCPUs, summing to 2.4 min."]}}